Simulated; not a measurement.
{"formula": "Zr2CoAl3", "space_group": "R-3m", "property": "optical response and colour of a metal", "method": {"name": "r²SCAN", "program": "dft", "known_error": "In our tests on 21 metals, its reflectance near 633 nm missed the measured one by 4 percentage points in the median, but by 19 to 28 in copper, TiN and AuAl₂, and in an earlier test by 38 in VN."}, "notes": ["The spectrum is that of independent particles, without local fields or spin–orbit coupling. The free electrons' damping isn't calculated, but taken as 0.1 eV. The transitions between bands are smeared by 0.1 eV, and their lifetimes, which would smooth peaks and dips, are left out.", "A reflectance is a flat surface's at normal incidence, and the colour is that of its mirror reflection in daylight. They and ε are means over polarisations. The film is free-standing and has that mean ε, and the sunlight is AM1.5G. The sphere is far smaller than the wavelength, and a value for a range is a mean over photon energy.", "These are the figures of the magnetic order that is given, and can change much with that order. The plasma energy and colour can be far off if the moments are false.", "The lowest plasmon is taken as the first energy at which ε₁ rises through zero with an ε₂ under 2, or under 5 if that zero is sharp. The strongest peak of energy loss can lie far higher. Over 8 eV ε₁ often grazes zero, so the plasmon can be many eV wide, and another zero could have counted. Its energy hasn't been tested against measurement.", "The remaining notes are on the crystal's structure and ground state.", "r²SCAN puts the magnetic metals Cr, Fe and Co too low in energy beside many of their compounds, so one that has been made can seem unstable, most of all where that element is among its competing phases.", "A non-collinear magnetic order, of which none was calculated, may be lower.", "r²SCAN can give a metal moments that are too large, or that the real one lacks, and can choose the wrong order."], "structure": {"cell": {"a": 5.247, "c": 12.611}, "sites": [["Zr", "6c", 0, 0, 0.3733], ["Co", "3a", 0, 0, 0], ["Al", "9d", 0.5, 0, 0.5]], "relaxed_in": "r²SCAN", "starting_structure": "a calculated one from the Materials Project"}, "values": {"unscreened_plasma_energy_of_free_electrons_eV": 2.56, "polarisation_of_plasmon_and_onset": "along c", "lowest_plasmon_eV": 17.04, "interband_onset_eV": null, "reflectance_percent": {"450 nm": 49, "550 nm": 50, "633 nm": 52, "650 nm": 53}, "permittivity_at_633_nm": {"ε1": 0.92, "ε2": 19}, "interband_ε2": {"0.5 eV": 63, "0.75 eV": 46, "1 eV": 41, "1.25 eV": 33, "1.5 eV": 26, "2 eV": 19, "3 eV": 14, "5 eV": 10}, "colour_CIELAB": {"L*": 76, "a*": 1, "b*": 2, "C*": 2}, "sunlight_absorbed_by_an_opaque_piece_percent": 44, "daylight_through_a_10_nm_film_percent": 25, "width_of_hyperbolic_range_eV": null, "absorption_of_a_small_sphere_in_water_um2_per_um3": {"400 to 700 nm": 15, "700 to 1350 nm": 5.1}, "mean_interband_ε2_from_800_to_2500_nm": 40}, "ground_state": {"method": "r²SCAN", "program": "dft", "energy_above_hull_meV_per_atom": 16, "magnetic_order": "antiferromagnetic"}, "notes_on_the_results": {"notes": ["The free electrons' plasma energy is 2.56 eV (2.3 across c and 3.0 along c). The plasmon is given for light polarised along c, where the crystal conducts best. That polarisation's ε₁ first rises through zero at 0.67 eV, but with an ε₂ of 49 that is too damped to count as a plasmon. The lowest zero that is sharp, or has little loss, is the plasmon at 17.04 eV.", "For light polarised along c, the ε₂ of the transitions between bands is already over 1 at 0.3 eV, the lowest energy that is looked at, so no onset is given. A clear window, in which it stays under 1 just above the plasmon, is looked for only where the plasmon lies under 5 eV.", "At 633 nm, by axis, ε is −0.02 + 18i across c and 2.8 + 21i along c.", "The absorption of a small sphere of it in water has no strong, clear peak between 0.5 and 5 eV, but rises to 44 μm² per μm³ by 5 eV. The sphere's plasmon needs ε₁ near −3.5 and a small ε₂.", "From 2.28 eV to 3.66 eV, ε₁ is negative for one polarisation and positive for another, and that is the widest of several such stretches. But to count as hyperbolic it has to be larger in size than ε₂ in both, and no such range is 0.05 eV wide. Within that stretch it comes nearest at 3.21 eV, where ε is 1.0 + 12i across c and −1.4 + 12i along c.", "The order of its spins splits polarisations that the structure makes alike, so its contrast between polarisations and any hyperbolic range may owe something to that order, and aren't given as values.", "The remaining notes are on the crystal's structure and ground state.", "Another structure of this formula, one from Alexandria in space group P6_3/mmc, lies 12 meV per atom below the crystal."]}, "run_times": {"this_property": ["r²SCAN single point with independent-particle optics (12 atoms, 512 k-points, 141 bands, k·p interpolation between the k-points, spin-polarised): 2.3 min on 16 vCPUs (AMD EPYC)."]}}